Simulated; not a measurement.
{"formula": "TiPt3Zn2", "space_group": "P-3m1", "property": "optical response and colour of a metal", "method": {"name": "r²SCAN", "program": "dft", "known_error": "In our tests on 21 metals, its reflectance near 633 nm missed the measured one by 4 percentage points in the median, but by 19 to 28 in copper, TiN and AuAl₂, and in an earlier test by 38 in VN."}, "notes": ["The spectrum is that of independent particles, without local fields or spin–orbit coupling. The free electrons' damping isn't calculated, but taken as 0.1 eV. The transitions between bands are smeared by 0.1 eV, and their lifetimes, which would smooth peaks and dips, are left out.", "A reflectance is a flat surface's at normal incidence, and the colour is that of its mirror reflection in daylight. They and ε are means over polarisations. The film is free-standing and has that mean ε, and the sunlight is AM1.5G. The sphere is far smaller than the wavelength, and a value for a range is a mean over photon energy. The dip is the lowest clear local minimum from 390 to 750 nm, and its place is only rough.", "The lowest plasmon is taken as the first energy at which ε₁ rises through zero with an ε₂ under 2, or under 5 if that zero is sharp. The strongest peak of energy loss can lie far higher. Over 8 eV ε₁ often grazes zero, so the plasmon can be many eV wide, and another zero could have counted. Its energy hasn't been tested against measurement."], "values": {"unscreened_plasma_energy_of_free_electrons_eV": 4.04, "least_unscreened_plasma_energy_over_polarisations_eV": 3.73, "polarisation_of_plasmon_and_onset": "across c", "lowest_plasmon_eV": 18.34, "interband_onset_eV": null, "reflectance_percent": {"450 nm": 41, "550 nm": 47, "633 nm": 54, "650 nm": 55}, "permittivity_at_633_nm": {"ε1": -3.7, "ε2": 15}, "dip_in_reflectance": {"wavelength_nm": 470, "reflectance_percent": 41}, "interband_ε2": {"0.5 eV": 101, "0.75 eV": 55, "1 eV": 33, "1.25 eV": 24, "1.5 eV": 20, "2 eV": 14, "3 eV": 14, "5 eV": 8.5}, "plasmonic_quality_−ε1/ε2_at_633_nm": 0.24, "colour_CIELAB": {"L*": 75, "a*": 5, "b*": 7, "C*": 8}, "sunlight_absorbed_by_an_opaque_piece_percent": 40, "daylight_through_a_10_nm_film_percent": 34, "width_of_hyperbolic_range_eV": 0.0, "absorption_of_a_small_sphere_in_water_um2_per_um3": {"400 to 700 nm": 16, "700 to 1350 nm": 5.7}, "mean_interband_ε2_from_800_to_2500_nm": 40}, "structure": {"cell": {"a": 4.372, "c": 10.657}, "sites": [["Ti", "2d", "1/3", "2/3", 0.1694], ["Pt", "2c", 0, 0, 0.2513], ["Pt", "2d", "1/3", "2/3", 0.4152], ["Pt", "2d", "1/3", "2/3", 0.9145], ["Zn", "1a", 0, 0, 0], ["Zn", "1b", 0, 0, 0.5], ["Zn", "2d", "1/3", "2/3", 0.6649]], "relaxed_in": "r²SCAN", "starting_structure": "a guess, made by putting other elements into a known structure and scaling its cell"}, "ground_state": {"method": "r²SCAN", "program": "dft", "energy_above_hull_meV_per_atom": 84, "magnetic_order": "none"}, "notes_on_the_results": {"notes": ["The free electrons' plasma energy is 4.04 eV (4.2 across c and 3.7 along c). The plasmon is given for light polarised across c, where the crystal conducts best. That polarisation's ε₁ first rises through zero at 2.40 eV, but with an ε₂ of 11 that is too damped to count as a plasmon. The lowest zero that is sharp, or has little loss, is the plasmon at 18.34 eV.", "Up to 8 eV, the mean ε₂ of the transitions between bands has a local peak of 18 at 3.7 eV. For light polarised across c, the ε₂ of the transitions between bands is already over 1 at 0.3 eV, the lowest energy that is looked at, so no onset is given. A clear window, in which it stays under 1 just above the plasmon, is looked for only where the plasmon lies under 5 eV.", "At 633 nm, by axis, ε is −5.4 + 16i across c and −0.21 + 13i along c. Depending on the polarisation, it reflects 58% across c and 47% along c, a contrast of 11 points.", "The absorption of a small sphere of it in water has no strong, clear peak between 0.5 and 5 eV, but rises to 63 μm² per μm³ by 5 eV. The sphere's plasmon needs ε₁ near −3.5 and a small ε₂.", "From 1.97 eV to 2.39 eV, ε₁ is negative for one polarisation and positive for another, and that is the widest of several such stretches. But to count as hyperbolic it has to be larger in size than ε₂ in both, and no such range is 0.05 eV wide. Within that stretch it comes nearest at 2.19 eV, where ε is −3.5 + 12i across c and 3.5 + 13i along c."]}, "run_times": {"this_property": ["r²SCAN single point with independent-particle optics (12 atoms, 400 k-points, 186 bands, k·p interpolation between the k-points): 4.8 min on 4 vCPUs (Intel Xeon)."]}}